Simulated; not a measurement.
{"formula": "Zr2Ga", "space_group": "I4/mcm", "property": "relaxed structure and ground state", "method": {"name": "r²SCAN", "program": "VASP 6.6.1", "in_general": "The crystal is relaxed with density functional theory in VASP, a plane-wave PAW code, using r²SCAN, a meta-GGA functional, with spin. DFT starts from a learned potential's guess (PET-MAD or PET-OMat) where that lies near the starting structure, and from the starting structure too where the guess goes far. A few collinear magnetic orders are tried wherever a moment survives, and the relaxation keeps the starting symmetry unless such an order lowers it. All this is at 0 K, for perfectly ordered crystals, without zero-point energy, spin–orbit coupling, a Hubbard U or long-range dispersion forces. VASP gives the energies, forces and stresses, and our own optimiser moves the atoms and the cell, with the stress corrected for the finite cutoff."}, "structure": {"cell": {"a": 6.705, "c": 5.43}, "sites": [["Zr", "8h", 0.1535, 0.6535, 0], ["Ga", "4a", 0, 0, 0.25]], "relaxed_in": "r²SCAN", "starting_structure": "a measured one from the Crystallography Open Database", "before_relaxation": {"space_group": "I4/mcm", "cell": {"a": 6.708, "c": 5.437}, "sites": [["Zr", "8h", 0.1543, 0.6543, 0], ["Ga", "4a", 0, 0, 0.25]]}}, "values": {"volume_Å3_per_atom": 20.34, "density_g_per_cm3": 6.86, "formation_energy_eV_per_atom": -0.532, "cohesive_energy_eV_per_atom": 5.26, "band_gap_eV": 0.0, "magnetic_order": "none"}, "measured": ["Measured at an unlisted temperature: a = 6.708 Å and c = 5.437 Å (Havinga et al., Journal of the Less-Common Metals 27, 169, 1972; COD 1524521). The relaxed volume is 0.2% smaller. In the measured cell, the relaxed fractional coordinates put every atom within 0.01 Å of its measured place."], "notes_on_the_results": {"notes": ["Relaxed Zr₂Ga: space group I4/mcm, 6 atoms in the primitive cell, 20.34 Å³ per atom, 6.86 g/cm³", "Neighbours: Zr has 4 Ga at 2.88 Å and 11 Zr (1 at 2.91 and 10 at 3.27 to 3.59 Å). Ga has 2 Ga at 2.71 Å and 8 Zr at 2.88 Å.", "Formation energy: −0.532 eV per atom, from ω-Zr (space group P6/mmm, lower in r²SCAN than its usual form) and α-Ga (space group Cmce).", "Cohesive energy: 5.26 eV per atom, from free atoms. The elements' own are Zr 5.68, Ga 2.84. These all leave out spin–orbit coupling, which usually lowers a free atom's energy more than a bound one's, and so would probably lower the crystal's cohesive energy by up to about 0.10 eV per atom.", "Magnetism: no moments. No lower state came from starting with parallel spins.", "Band gap (r²SCAN): none, so it is a metal. The density of states at the Fermi level, averaged over about 0.1 eV, is 0.91 per eV per atom."]}, "run_times": {"this_calculation": ["VASP, r²SCAN single point, 4 runs (6 atoms): from 91 s (192 k-points, light settings) to 3.8 min (360 k-points) on 4 vCPUs, summing to 11 min.", "The learned potential PET-OMat, finite-difference Hessian to precondition DFT's relaxation (6 atoms): 11 s on 4 vCPUs (AMD EPYC).", "VASP, r²SCAN relaxation (6 atoms, 192 k-points, 4 steps): 2.7 min on 16 vCPUs (AMD EPYC).", "VASP, r²SCAN single point with band energies (6 atoms, 7×7×7 k-mesh, bands at 94 k-points): 3.1 min on 16 vCPUs (AMD EPYC).", "Together these used 2.3 vCPU-hours."]}}